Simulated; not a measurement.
{"material": "amorphous Si₂₆Ag₁₆S₅₈", "nominal_atomic_percent": {"Ag": 16.0, "S": 58.0, "Si": 26.0}, "how_its_cells_were_made": "The learned potential PET-MAD-S 1.6 cooled 6 melts of about 100 atoms (starting temperature 1500 to 1800 K) at 17 to 20 K/ps, under 1 GPa and with its pressure corrected to DFT's, to 45% of their starting temperature, and then to 300 K in a few ps. VASP, in r²SCAN+rVV10 without spin, then relaxed each glass's atoms and volume at 0 K. The melts were cooled under a load, which was chosen to bring six trial glasses near their measured densities. So fast a quench leaves more disorder than a real glass has, and the composition may really crystallise or unmix.", "cell": "Number 5 of 6. One cell's values scatter about the glass's.", "atoms_in_the_cell": {"Ag": 16, "S": 58, "Si": 26}, "structure": {"method": "A learned potential's quench, last relaxed in r²SCAN+rVV10 by our DFT code.", "cubic_cell_side_angstrom": 13.192, "positions_angstrom": {"Ag": [[4.64, 10.87, 13.06], [10.66, 10.35, 10.89], [3.11, 2.13, 12.18], [7.84, 6.93, 2.43], [5.9, 12.76, 6.74], [3.15, 8.59, 6.8], [8.76, 2.83, 6.81], [2.22, 12.72, 5.5], [12.23, 1.38, 9.59], [0.91, 10.43, 12.54], [0.07, 6.28, 4.75], [0.73, 7.46, 0.85], [9.42, 10.76, 0.47], [2.17, 4.18, 4.71], [1.53, 2.09, 8.39], [9.91, 0.29, 12.54]], "S": [[3.11, 2.9, 1.23], [5.92, 6.46, 5.64], [2.47, 6.71, 5.54], [4.47, 1.18, 10.32], [6.15, 1.11, 0.04], [9.0, 6.27, 7.7], [7.32, 5.66, 12.15], [12.61, 11.26, 3.18], [10.54, 6.0, 0.83], [11.81, 9.95, 13.11], [9.21, 12.95, 1.59], [3.94, 10.39, 8.08], [8.58, 8.51, 10.23], [10.68, 10.02, 8.21], [8.25, 8.58, 0.56], [2.38, 5.84, 2.42], [13.18, 5.26, 8.96], [1.5, 1.56, 3.94], [4.75, 3.29, 4.78], [9.21, 7.61, 4.35], [3.17, 12.52, 1.8], [7.06, 11.82, 10.71], [13.03, 7.17, 11.66], [7.43, 9.56, 7.04], [6.3, 0.85, 3.23], [6.15, 4.94, 2.24], [10.19, 5.31, 10.55], [1.21, 1.16, 10.7], [0.15, 0.77, 1.1], [10.69, 2.77, 8.29], [11.32, 5.11, 5.73], [12.17, 3.71, 2.64], [12.8, 8.84, 5.96], [6.19, 11.15, 1.83], [4.45, 11.6, 4.96], [8.35, 12.83, 7.53], [2.12, 9.56, 3.55], [0.52, 3.11, 6.43], [3.58, 4.7, 7.83], [9.58, 3.08, 0.07], [2.77, 8.94, 0.4], [10.51, 12.78, 10.31], [5.61, 8.86, 11.56], [7.84, 1.78, 10.24], [4.84, 7.91, 2.86], [3.83, 1.15, 7.11], [9.76, 11.11, 4.96], [6.5, 3.6, 7.83], [8.32, 4.17, 4.69], [4.21, 5.9, 12.78], [12.41, 7.74, 2.84], [12.88, 12.37, 6.56], [11.18, 1.0, 4.19], [0.45, 10.18, 9.26], [2.71, 7.81, 10.22], [12.91, 3.8, 12.32], [2.85, 11.31, 11.22], [5.79, 7.11, 8.87]], "Si": [[12.79, 1.66, 2.94], [0.04, 9.32, 3.89], [12.28, 5.31, 10.9], [4.61, 3.03, 6.93], [9.14, 10.85, 6.98], [9.34, 5.09, 12.46], [8.52, 13.05, 9.71], [2.17, 1.22, 1.89], [5.54, 5.51, 7.53], [7.45, 7.84, 11.99], [7.14, 13.08, 1.51], [6.25, 4.76, 4.41], [6.29, 0.58, 11.18], [9.31, 6.0, 5.57], [11.43, 4.02, 0.67], [4.92, 12.41, 3.11], [2.86, 7.57, 3.67], [11.09, 8.1, 12.23], [11.61, 12.18, 4.79], [12.13, 4.03, 7.46], [2.65, 9.89, 9.59], [4.4, 6.17, 1.72], [12.67, 10.39, 7.38], [3.75, 7.89, 12.1], [7.73, 7.86, 8.35], [2.59, 13.02, 9.62]]}}, "density": {"method": "The volume that VASP's r²SCAN+rVV10 gave after the learned potential's quench.", "known_error": "It was about 4% under the measured density in 32 chalcogenide glasses and films.", "g_per_cm3": 3.12}, "thermal_conductivity": {"method": "Calculated by the harmonic theory of Allen and Feldman, in r²SCAN+rVV10 without spin, by our plane-wave PAW DFT code. That relaxed the cell's atoms again at its volume, to 0.003 eV/Å, and found its force constants by perturbation theory, at 420 eV and Γ. They were interpolated to 4×4×4 wavevectors, with the long-ranged forces of the Born charges. A mode's diffusivity sums its couplings to the others by the heat flux, and we gave that sum's delta function a Gaussian's standard deviation of 0.69 meV, which is four spacings of the lower half of the modes. The modes have Bose–Einstein statistics, and the structure is frozen at every temperature. Anharmonicity, the long free paths of sound waves, any electrons' heat and a film's interfaces are left out.", "known_error": "It usually reads low, and it failed its check on changes. For about 35 chalcogenide glasses and films at room temperature, it gave a median of about 0.75 of the measured value, and 0.6 to 1.15 for eight in ten. Most bulk selenides read about 0.7, as did Ge₂Sb₂Te₅, the best-measured film, while one laboratory's films and two Te-rich glasses mostly read high. It followed the changes among bulk Ge–Ga–Se glasses, but among like tellurides it did worse than assuming none. Other temperatures are unchecked, and many such glasses soften or crystallise below 600 K.", "at_300_k_w_per_m_k": 0.266, "along_x_y_and_z_at_300_k_w_per_m_k": [0.274, 0.218, 0.305], "by_temperature_w_per_m_k": {"100 K": 0.195, "150 K": 0.228, "200 K": 0.247, "250 K": 0.258, "300 K": 0.266, "400 K": 0.274, "500 K": 0.279, "600 K": 0.281}}, "dielectric_response": {"method": "Perturbation theory in r²SCAN+rVV10 by our DFT code, on one shifted k-point, with the ions' part from the harmonic modes at Γ. One soft mode can dominate that part in a cell.", "known_error": "These weren't checked against measurements, and defect levels in a quenched cell's gap can inflate them. In 99 chalcogenide cells the electronic constant was a median 6% above that of a method in VASP, and the static one 9%.", "electronic_dielectric_constant": 5.35, "static_dielectric_constant": 9.12, "mean_born_charges_e": {"Ag": 0.93, "S": -1.45, "Si": 2.67}}, "run_times": ["r²SCAN+rVV10 relaxation, perturbation theory with a field and Allen–Feldman sums in our DFT code (100 atoms): 707 s on 16 vCPUs (AMD EPYC)."]}